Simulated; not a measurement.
{"formula": "Tl2Fe(CO3)2", "space_group": "C2/m", "property": "effective masses", "method": {"name": "r²SCAN+U+rVV10 without spin–orbit coupling or phonons, as the bare bands' conductivity masses, averaged over each edge's carriers at 300 K", "program": "The DFT code and BoltzTraP2 26.3.1"}, "notes": ["A carrier's mass is the harmonic mean over directions.", "The distance to the next band is the least at one k-point, among the states within 0.1 eV of the edge.", "Spin–orbit coupling on its heavy atoms can change the masses markedly.", "The moments are held in their order, which a real crystal may have lost at 300 K. Another order, even of nearly the same energy, can halve or double a heavy mass.", "These masses can depend strongly on the U, and with the same U two codes differed by a quarter in one of our tests. Real carriers in such a crystal may hop as small polarons, which are left out.", "The remaining notes are on the crystal's structure and ground state.", "In our tests on oxides, the gap in r²SCAN with a U missed measured ones by 0.5 eV on average, and was about as often too wide as too narrow.", "With spin–orbit coupling a gap in r²SCAN+U+rVV10 is usually too narrow, so it needn't be nearer the real one than the gap without.", "r²SCAN+U+rVV10 can choose the wrong magnetic order, or give one to a crystal that really has none.", "With a U, an order of the d orbitals can distort a crystal far more than it really does."], "caution": "Some of these results are doubtful; see the notes after them.", "values": {"electron_mass_mₑ": 0.84, "electron_masses_by_direction_mₑ": {"along a": 0.57, "along b": 0.59, "normal to the ab plane": 7.8}, "electron_density_of_states_mass_mₑ": 3.5, "effective_density_of_conduction_states_at_300_K_per_cm3": 1.6e+20, "distance_to_the_next_conduction_band_of_its_spin_eV": 0.16, "hole_mass_mₑ": 4.7, "hole_masses_by_direction_mₑ": {"along b": 2.2, "at 6° from [10−1]": 7.4, "at 21° from [101]": 21}, "hole_density_of_states_mass_mₑ": 4.3, "effective_density_of_valence_states_at_300_K_per_cm3": 2.3e+20, "distance_to_the_next_valence_band_of_its_spin_eV": 1.43}, "structure": {"cell": {"a": 9.009, "b": 5.204, "c": 7.052, "beta": 116.11}, "sites": [["Tl", "4i", 0.2122, 0, 0.6344], ["Fe", "2a", 0, 0, 0], ["C", "4i", 0.3937, 0, 0.1895], ["O", "4i", 0.2531, 0, 0.1973], ["O", "8j", 0.034, 0.2855, 0.8057]], "relaxed_in": "r²SCAN+U+rVV10 (U = 2.5 eV on Fe)", "starting_structure": "a calculated one from the Alexandria database"}, "ground_state": {"method": "r²SCAN+U+rVV10", "program": "dft", "energy_above_hull_meV_per_atom": 20, "magnetic_order": "antiferromagnetic"}, "notes_on_the_results": {"notes": ["The magnetic cell is twice as large as the crystal's primitive cell. That folds the bands, so the next band can be the same one, brought from another wavevector.", "The remaining notes are on the crystal's structure and ground state.", "The crystal's relaxation began in space group R-3m with 11 atoms in the primitive cell, and didn't keep that symmetry."], "on_the_method": {"known_error": "We have no test on magnets or on bands as narrow as its holes', whose masses depend strongly on the functional and the U, and whose real carriers often hop as small polarons."}}, "run_times": {"this_property": ["r²SCAN+U+rVV10 single point with band energies, 6 runs (22 atoms, 144 k-points, spin-polarised): from 23 s (bands at 1 k-point) to 2.5 min (bands at 320 k-points) on 16 vCPUs (Intel Xeon), summing to 8.1 min.", "BoltzTraP2, band interpolation and Boltzmann transport (22 atoms, 6 bands, 624 irreducible k-points): 10 s on 4 vCPUs (AMD EPYC).", "Together these used 2.2 vCPU-hours."]}}